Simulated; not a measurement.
{"formula": "AgMg2InS4", "space_group": "I-42m", "property": "piezoelectric response", "method": {"name": "r²SCAN, from the Berry phases and stresses of strained cells, the Born charges and the vibrations at Γ, at 0 K", "program": "dft", "known_error": "In our tests of r²SCAN on three crystals like wurtzite, d₃₃ was 2 to 20% from the measured one, and a soft crystal's coefficients, or those whose electrons' and atoms' parts largely cancel, can be much further off."}, "notes": ["The coefficients are the independent ones of one domain, in Voigt's notation, with x along a and y in the plane of a and b. e is for a held strain, and d for a free crystal.", "The remaining notes are on the crystal's structure and ground state.", "r²SCAN puts Cu's and Ag's filled d levels too high, so such a compound's gap is typically 0.6 to 1.1 eV too narrow, and can close."], "structure": {"cell": {"a": 5.796, "c": 11.246}, "sites": [["Ag", "2a", 0, 0, 0], ["Mg", "4d", 0, 0.5, 0.25], ["In", "2b", 0, 0, 0.5], ["S", "8i", 0.2429, 0.2429, 0.3698]], "relaxed_in": "r²SCAN", "starting_structure": "a calculated one from the Alexandria database"}, "values": {"largest_longitudinal_e_C_per_m2": 0.32, "largest_longitudinal_d_pC_per_N": 6.1, "largest_shear_d_pC_per_N": 11.1, "size_of_hydrostatic_d_pC_per_N": 0.0, "largest_longitudinal_g_mV_m_per_N": 88.6, "largest_thickness_coupling_k2_percent": 1.6, "largest_shear_thickness_coupling_k2_percent": 4.4, "largest_clamped_film_e31f_C_per_m2": 0.31, "largest_harvesting_figure_GPa": 1.5, "e_C_per_m2": {"e14": -0.27, "e36": -0.3}, "d_pC_per_N": {"d14": -10.3, "d36": -11.1}, "elastic_constants_GPa": {"C11": 73.8, "C12": 53.5, "C13": 52.5, "C33": 70.0, "C44": 26.1, "C66": 26.9}}, "ground_state": {"method": "r²SCAN", "program": "dft", "energy_above_hull_meV_per_atom": 15, "magnetic_order": "none"}, "notes_on_the_results": {"notes": ["The longitudinal e is largest in size along (x, y, z) = (0.58, 0.58, 0.58), at −0.32 C/m². Of that, +0.57 comes from the electrons with the atoms held, and −0.89 from the atoms' shifts.", "A plate's most nearly longitudinal thickness vibration has a coupling k² of up to 1.6%, with the plate's normal along (x, y, z) = (0.57, 0.57, 0.58). Along it, the static permittivity with the cell held is 7.5, and the stiffness against stretching is 94 GPa. A shear thickness vibration's k² is up to 4.4%, with the normal along (x, y, z) = (0.71, 0.00, 0.71).", "In a film that its substrate holds in the plane, the transverse coefficient e₃₁,f, which is the charge on its faces for a stretch in the plane, is up to 0.31 C/m² in size, with the film's normal along (x, y, z) = (0.58, 0.58, 0.58). The harvesting figure e₃₁,f²/ε is up to 1.5 GPa, with the normal along (x, y, z) = (0.58, 0.58, 0.58), where the film's relative permittivity is 7.6.", "In size, the largest longitudinal d is 6.1 pC/N, along (x, y, z) = (0.58, 0.58, 0.58). The largest voltage coefficient g of a plate with electrodes on its faces, which is d over the free crystal's permittivity, both along its normal, is 88.6 mV m/N, along (x, y, z) = (0.58, 0.58, 0.57). The largest shear coefficient of any cut is 11.1 pC/N in size, with the field along c, and the shear in the plane normal to the field. The crystal isn't polar, so an equal pressure on all sides gives no polarisation."]}, "run_times": {"this_property": ["r²SCAN DFPT Γ-point phonons, permittivity and Born charges with their ground state (8 atoms, 75 k-points, 144-point k-mesh for the field's response in a reduced basis): 2.7 min on 16 vCPUs (AMD EPYC).", "r²SCAN single point with Berry-phase polarisation, 5 runs (8 atoms, 5×5×5 k-mesh): 21 to 35 s each on 4 vCPUs (Intel Xeon), summing to 2.4 min.", "Together these used 53 vCPU-minutes."]}}